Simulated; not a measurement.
{"formula": "SnCl2", "space_group": "Pnma", "property": "relaxed structure and ground state", "method": {"name": "SCAN", "program": "VASP 6.6.1", "in_general": "The crystal is relaxed with density functional theory in VASP, a plane-wave PAW code, using SCAN, a meta-GGA functional, with spin. DFT starts from a learned potential's guess (PET-MAD or PET-OMat) where that lies near the starting structure, and from the starting structure too where the guess goes far. A few collinear magnetic orders are tried wherever a moment survives, and the relaxation keeps the starting symmetry unless such an order lowers it. All this is at 0 K, for perfectly ordered crystals, without zero-point energy, spin–orbit coupling, a Hubbard U or long-range dispersion forces. VASP gives the energies, forces and stresses, and our own optimiser moves the atoms and the cell, with the stress corrected for the finite cutoff."}, "structure": {"cell": {"a": 7.968, "b": 4.311, "c": 9.462}, "sites": [["Sn", "4c", 0.2285, 0.25, 0.0654], ["Cl", "4c", 0.0213, 0.25, 0.8505], ["Cl", "4c", 0.1445, 0.25, 0.4202]], "relaxed_in": "SCAN", "starting_structure": "a measured one from the Crystallography Open Database", "before_relaxation": {"space_group": "Pnma", "cell": {"a": 7.793, "b": 4.43, "c": 9.207}, "sites": [["Sn", "4c", 0.231, 0.25, 0.074], ["Cl", "4c", 0.022, 0.25, 0.845], ["Cl", "4c", 0.144, 0.25, 0.425]]}}, "values": {"volume_Å3_per_atom": 27.09, "density_g_per_cm3": 3.87, "formation_energy_eV_per_atom": -1.134, "band_gap_eV": 3.4, "least_direct_gap_eV": 3.57, "magnetic_order": "none"}, "measured": ["Measured at an unlisted temperature: a = 7.793 Å, b = 4.430 Å and c = 9.207 Å (Acta Crystallographica 14, 1002, 1961; COD 2310517). The relaxed volume is 2.2% larger. In the measured cell, the relaxed fractional coordinates put every atom within 0.09 Å of its measured place."], "notes_on_the_results": {"notes": ["Relaxed SnCl₂: space group Pnma, 12 atoms in the primitive cell, 27.09 Å³ per atom, 3.87 g/cm³", "Neighbours: Sn has 5 Cl (1 at 2.62, 2 at 2.75 and 2 at 3.04 Å) [1 more Cl at 3.32 Å]. Cl1 has 3 Sn (1 at 2.62 and 2 at 3.04 Å). Cl2 has 2 Sn at 2.75 Å (103° apart).", "The strongest bonds, judged by their lengths, form chains, and the shortest contact between those is Sn–Cl at 3.04 Å.", "Formation energy: −1.134 eV per atom, from grey Sn (space group Fd-3m) and Cl₂ molecules.", "Magnetism: no moments survive from a start with parallel spins.", "Band gap (SCAN): 3.40 eV, indirect, from a point near k = (0, 0.29, 0) to the zone-boundary point k = (0.5, 0, 0.5). The least direct gap is 3.57 eV, at a point near k = (0.44, 0, 0.22). Here k is in the reciprocal axes of the conventional cell."]}, "run_times": {"this_calculation": ["VASP, SCAN single point (12 atoms, 16 k-points, spin-polarised, light settings): 6.5 min on 4 vCPUs (Intel Xeon).", "The learned potential PET-OMat, finite-difference Hessian to precondition DFT's relaxation, 2 runs (12 atoms): 9 to 11 s each on 4 vCPUs (AMD EPYC).", "VASP, SCAN relaxation, 2 runs (12 atoms): 8.4 min (72 k-points, 4 steps) and 9.0 min (16 k-points, 6 steps) on 16 vCPUs (Intel Xeon).", "VASP, SCAN single point with band energies (12 atoms, 36 k-points, bands at 108 k-points): 7.5 min on 16 vCPUs (AMD EPYC).", "Together these used 7.1 vCPU-hours."]}}